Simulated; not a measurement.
{"formula": "TlIn2GaSe4", "space_group": "I222", "property": "relaxed structure and formation energy", "method": {"name": "r²SCAN+rVV10", "program": "our DFT code", "known_error": "On compounds with a large volume per atom in our tests, it missed measured formation enthalpies by 0.06 eV per atom and volumes by 1.7% on average. Its competing phases and elements may have used any of our builds. Put on one zero, their energies agreed within 0.13 meV per atom in nine of ten, but about one magnetic run in fifty ended in another state."}, "notes": ["A learned potential took the relaxation's first steps, and DFT finished it. No distortion of lower symmetry was looked for, except any that an order of spins or orbitals brings, so the crystal may be unstable against one.", "The values with spin–orbit coupling rest on a further run, with no atom moved. All the others leave it out. In our tests on six compounds, our DFT code and VASP differed by 0.01 eV per atom on average in the coupling's effect on the formation energy.", "The hull is built from a list of measured and predicted phases of these elements, in the same method. Most of those were relaxed by a learned potential and then loosely by DFT, which in a few left the potential's cell as it was.", "Without spin–orbit coupling, which lowers free atoms of Tl, Pb, Bi and Po, the cohesive energy is too high.", "A label such as In1 counts that element's sites, in the structure's order.", "The formation energy is relative to hcp Tl, fcc In, α-Ga and trigonal Se.", "Our list of phases has no other structure of this formula, so none was compared.", "The relaxed crystal is itself among the listed phases, one from the Materials Project.", "Its two gaps alone don't show whether spin–orbit coupling has inverted the bands.", "With spin–orbit coupling a gap in r²SCAN+rVV10 is usually too narrow, unless the bands are inverted, so it needn't be nearer the real one than the gap without."], "caution": "Some of these results are doubtful; see the notes after them.", "structure": {"cell": {"a": 6.612, "b": 8.01, "c": 8.045}, "sites": [["Tl", "2a", 0, 0, 0], ["In", "2b", 0.5, 0, 0], ["In", "2d", 0, 0.5, 0], ["Ga", "2c", 0, 0, 0.5], ["Se", "8k", 0.2303, 0.1686, 0.667]], "relaxed_in": "r²SCAN+rVV10", "before_relaxation": {"source": "a calculated one from the Materials Project", "space_group": "I222", "cell": {"a": 6.705, "b": 8.211, "c": 8.235}, "sites": [["Tl", "2a", 0, 0, 0], ["In", "2b", 0.5, 0, 0], ["In", "2d", 0, 0.5, 0], ["Ga", "2c", 0, 0, 0.5], ["Se", "8k", 0.2307, 0.1667, 0.6657]]}}, "values": {"formation_energy_eV_per_atom": -0.616, "energy_above_hull_meV_per_atom": 49, "cohesive_energy_eV_per_atom": 3.3, "band_gap_eV": 0.39, "gap_is_direct": true, "least_direct_gap_eV": 0.39, "density_g_per_cm3": 6.39, "volume_Å3_per_atom": 26.63, "magnetic_order": "none", "formation_energy_with_spin_orbit_eV_per_atom": -0.595, "band_gap_with_spin_orbit_eV": 0.28, "least_direct_gap_with_spin_orbit_eV": 0.28, "dimensions_of_bonding": 3, "is_polar": false, "nearest_neighbours_Å": {"Ga–Se": 2.44, "In–Se": 2.61, "Tl–In": 3.31}, "neighbours": {"Tl": "2 In at 3.31 Å and 8 Se (4 at 3.36 and 4 at 3.47 Å)", "In1": "2 Tl at 3.31 Å and 8 Se (4 at 3.34 and 4 at 3.49 Å)", "In2": "4 Se at 2.61 Å [InSe₄ tetrahedron, angles 94 to 118°]", "Ga": "4 Se at 2.44 Å [GaSe₄ tetrahedron, angles 103 to 113°]", "Se": "1 Ga at 2.44 Å, 3 In (1 at 2.61, 1 at 3.34 and 1 at 3.49 Å) and 2 Tl at 3.36 and 3.47 Å"}, "shortest_distances_of_other_pairs_Å": {"In–Ga": 3.31}, "lowest_mixture_of_other_formulas": [{"formula": "TlInSe2", "space_group": "I4/mcm", "share_of_atoms": 0.5, "formation_energy_eV_per_atom": -0.666, "structure_is_from": "the Materials Project"}, {"formula": "GaSe", "space_group": "R3m", "share_of_atoms": 0.25, "formation_energy_eV_per_atom": -0.676, "structure_is_from": "the Materials Project"}, {"formula": "InSe", "space_group": "R3m", "share_of_atoms": 0.25, "formation_energy_eV_per_atom": -0.654, "structure_is_from": "the Materials Project"}], "energy_above_that_mixture_meV_per_atom": 49}, "notes_on_the_results": {"notes": ["With a gap as narrow as this crystal's, r²SCAN+rVV10 can put the wrong valley lowest, as it does in Ge.", "Through its 8 Se, Tl shares faces with 2 In, edges with 6 In and 2 Ga, and corners with 8 Tl, 4 In and 4 Ga. Through its 8 Se, In1 shares faces with 2 Tl, edges with 4 Tl, 2 In and 2 Ga, and corners with 12 In and 4 Ga. Through its 4 Se, In2 shares edges with 2 Tl, 2 In and 2 Ga, and corners with 4 Tl and 4 In (In–Se–In 121°). Through its 4 Se, Ga shares edges with 2 Tl and 4 In, and corners with 4 Tl and 4 In.", "No moments survive from a start with parallel spins.", "The band gap is direct, at the zone-boundary point k = (0, 0, 1). Here k is in the reciprocal axes of the conventional cell.", "In r²SCAN+rVV10, a gap as narrow as this crystal's is often half the real one, or less."]}, "run_times": {"relaxation_and_ground_state": ["Our DFT code, r²SCAN+rVV10 single point, 4 runs (8 atoms): from 7 s (63 k-points) to 17 s (45 k-points, spin-polarised) on 4 vCPUs, summing to 48 s.", "Our DFT code, r²SCAN+rVV10 relaxation (8 atoms, 96 k-points, 6 steps): 33 s on 4 vCPUs (Intel Xeon Platinum 8488C).", "Our DFT code, r²SCAN+rVV10 relaxation (8 atoms, 192 k-points, 3 steps): 4 s on one H100 GPU.", "Our DFT code, r²SCAN+rVV10 single point with band energies (8 atoms, 108 k-points, bands at 95 k-points): 26 s on 4 vCPUs (Intel Xeon 6975P-C).", "Our DFT code, r²SCAN+rVV10 single point with band energies (8 atoms, 108 k-points, bands at 4 k-points): 3 s on one H100 GPU.", "Our DFT code, r²SCAN+rVV10+SOC single point with band energies (8 atoms, 63 k-points, bands at 10 k-points): 2.1 min on 4 vCPUs (AMD EPYC 7R43).", "Our DFT code, r²SCAN+rVV10+SOC single point with band energies (8 atoms, 63 k-points, with a search for the band edges over many further k-points): 4 s on one H100 GPU.", "Together these used 16 vCPU-minutes and 11 s of an H100."]}}